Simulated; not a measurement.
{"formula": "NaAgMnBr6", "space_group": "P312", "property": "effective masses", "method": {"name": "r²SCAN+U+rVV10 without spin–orbit coupling or phonons, as the bare bands' conductivity masses, averaged over each edge's carriers at 300 K", "program": "The DFT code and BoltzTraP2 26.3.1"}, "notes": ["A carrier's mass is the harmonic mean over directions.", "The distance to the next band is the least at one k-point, among the states within 0.1 eV of the edge.", "Spin–orbit coupling splits a degenerate valence top, and can make the holes' density-of-states mass lighter.", "The moments are held in their order, which a real crystal may have lost at 300 K. Another order, even of nearly the same energy, can halve or double a heavy mass.", "These masses can depend strongly on the U, and with the same U two codes differed by a quarter in one of our tests. Real carriers in such a crystal may hop as small polarons, which are left out.", "The remaining notes are on the crystal's structure and ground state.", "r²SCAN+U+rVV10 can choose the wrong magnetic order, or give one to a crystal that really has none."], "caution": "Some of these results are doubtful; see the notes after them.", "structure": {"cell": {"a": 6.75, "c": 6.4}, "sites": [["Na", "1a", 0, 0, 0], ["Ag", "1d", "1/3", "2/3", 0.5], ["Mn", "1f", "2/3", "1/3", 0.5], ["Br", "6l", 0.3614, 0.0042, 0.7386]], "relaxed_in": "r²SCAN+U+rVV10 (U = 1.7 eV on Mn)", "starting_structure": "a calculated one from the Alexandria database"}, "values": {"electron_mass_mₑ": 4.6, "electron_masses_by_direction_mₑ": {"in the ab plane": 3.4, "along c": 13}, "electron_density_of_states_mass_mₑ": 10, "effective_density_of_conduction_states_at_300_K_per_cm3": 8.2e+20, "distance_to_the_next_conduction_band_of_its_spin_eV": 0.03, "hole_mass_mₑ": 10, "hole_masses_by_direction_mₑ": {"in the ab plane": 9.8, "along c": 12}, "hole_density_of_states_mass_mₑ": 9.7, "effective_density_of_valence_states_at_300_K_per_cm3": 7.6e+20, "distance_to_the_next_valence_band_of_its_spin_eV": 0.0}, "ground_state": {"method": "r²SCAN+U+rVV10", "program": "dft", "energy_above_hull_meV_per_atom": 80, "magnetic_order": "antiferromagnetic"}, "notes_on_the_results": {"notes": ["Two bands of one spin meet at the valence top, to within 5 meV.", "The gap of these bands, 0.18 eV, is well under HSE06's, 0.62, but HSE06 can overstate the gaps of such compounds, so either may be the nearer.", "The real crystal may be a metal, without these band edges.", "The magnetic cell is twice as large as the crystal's primitive cell. That folds the bands, so the next band can be the same one, brought from another wavevector.", "The remaining notes are on the crystal's structure and ground state.", "The crystal has moments on Ag, which has no U, and in our tests on such compounds so narrow a gap in r²SCAN+U+rVV10 was typically a seventh of HSE06's."], "on_the_method": {"known_error": "We have no test on magnets or on bands as narrow as its electrons' and holes', whose masses depend strongly on the functional and the U, and whose real carriers often hop as small polarons."}}, "run_times": {"this_property": ["r²SCAN+U+rVV10 single point with band energies, 6 runs (18 atoms, 256 k-points, spin-polarised): from 23 s (bands at 2 k-points) to 2.9 min (bands at 320 k-points) on 16 vCPUs (Intel Xeon), summing to 9.0 min.", "BoltzTraP2, band interpolation and Boltzmann transport (18 atoms, 16 bands, 120 irreducible k-points): 5 s on 4 vCPUs (AMD EPYC).", "Together these used 2.4 vCPU-hours."]}}